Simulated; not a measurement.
{"formula": "PbPtCrO6", "space_group": "P-31c", "property": "relaxed structure and formation energy", "method": {"name": "r²SCAN", "program": "our DFT code", "known_error": "On oxides and halides in our tests, it missed measured formation enthalpies by 0.07 eV per atom and volumes by 1% on average. Its competing phases and elements may have used any of our builds. Put on one zero, their energies agreed within 0.13 meV per atom in nine of ten, but about one magnetic run in fifty ended in another state."}, "notes": ["A learned potential took the relaxation's first steps, and DFT finished it. No distortion of lower symmetry was looked for, except any that an order of spins or orbitals brings, so the crystal may be unstable against one.", "The values with spin–orbit coupling rest on a further run, with no atom moved and the spins started along c. All the others leave it out. In our tests on six compounds, our DFT code and VASP differed by 0.01 eV per atom on average in the coupling's effect on the formation energy.", "The hull is built from a list of measured and predicted phases of these elements, in the same method. Most of those were relaxed by a learned potential and then loosely by DFT, which in a few left the potential's cell as it was.", "In our tests the cohesive energies of 22 transition metals missed by 0.4 eV per atom on average, and a compound carries its elements' errors in proportion.", "Without spin–orbit coupling, which lowers free atoms of Tl, Pb, Bi and Po, the cohesive energy is too high.", "Our list of phases has no other structure of this formula, so none was compared.", "Its gap is called direct or indirect in the zone of the magnetic cell, which is twice as large as the crystal's primitive cell and folds its bands.", "r²SCAN can choose the wrong magnetic order, or give one to a crystal that really has none."], "caution": "Some of these results are doubtful; see the notes after them.", "structure": {"cell": {"a": 5.099, "c": 9.249}, "sites": [["Pb", "2b", 0, 0, 0], ["Pt", "2c", "1/3", "2/3", 0.25], ["Cr", "2d", "2/3", "1/3", 0.25], ["O", "12i", 0.0127, 0.3676, 0.6354]], "relaxed_in": "r²SCAN", "before_relaxation": {"source": "a calculated one from the Alexandria database", "space_group": "P-31c", "cell": {"a": 5.217, "c": 9.37}, "sites": [["Pb", "2b", 0, 0, 0], ["Pt", "2c", "1/3", "2/3", 0.25], ["Cr", "2d", "2/3", "1/3", 0.25], ["O", "12i", 0.0017, 0.3638, 0.6336]]}}, "values": {"formation_energy_eV_per_atom": -1.218, "energy_above_hull_meV_per_atom": 167, "cohesive_energy_eV_per_atom": 4.44, "band_gap_eV": 0.22, "gap_is_direct": true, "least_direct_gap_eV": 0.22, "density_g_per_cm3": 8.78, "volume_Å3_per_atom": 11.57, "magnetic_order": "antiferromagnetic", "kind_of_order_is_decided_in_this_method": false, "net_moment_μB_per_formula_unit": 0.0, "formation_energy_with_spin_orbit_eV_per_atom": -1.199, "band_gap_with_spin_orbit_eV": 0.22, "dimensions_of_bonding": 3, "is_polar": false, "nearest_neighbours_Å": {"Cr–O": 1.9, "Pt–O": 1.99, "Pb–O": 2.23}, "neighbours": {"Pb": "6 O at 2.23 Å [PbO₆ octahedron]", "Pt": "6 O at 1.99 Å [PtO₆ octahedron, angles 80 to 94°]", "Cr": "6 O at 1.90 Å [CrO₆ octahedron, angles 84 to 92°]", "O": "1 Cr at 1.90 Å, 1 Pt at 1.99 Å and 1 Pb at 2.23 Å"}, "shortest_distances_of_other_pairs_Å": {"Pt–Cr": 2.94, "Pb–Pt": 3.74, "Pb–Cr": 3.74}, "lowest_mixture_of_other_formulas": [{"formula": "PbCrO4", "space_group": "P2_1/c", "share_of_atoms": 0.667, "formation_energy_eV_per_atom": -1.765, "structure_is_from": "the Materials Project"}, {"formula": "PtO2", "space_group": "Pnnm", "share_of_atoms": 0.333, "formation_energy_eV_per_atom": -0.625, "structure_is_from": "the Materials Project"}], "energy_above_that_mixture_meV_per_atom": 167}, "notes_on_the_results": {"notes": ["Through its 6 O, Pb shares corners with 6 Pt and 6 Cr. Through its 6 O, Pt shares edges with 3 Cr, and corners with 6 Pb. Through its 6 O, Cr shares edges with 3 Pt, and corners with 6 Pb.", "The formation energy is relative to fcc Pb, fcc Pt, antiferromagnetic bcc Cr and O₂ molecules.", "The magnetic order is undecided, since the states that were compared may fill their orbitals differently.", "In its magnetic order, a distortion strains the crystal by up to 0.3% and shifts atoms by up to 0.01 Å, which is averaged out in the structure that is given. Before that averaging, Cr has 6 O (2 at 1.89, 2 at 1.91 and 2 at 1.92 Å).", "Spin–orbit coupling changes the gap by at most a third, and on average narrows the direct gaps by under a third of the least one, so the bands are taken not to be inverted by it. Its band edges weren't searched for again with spin–orbit coupling, so its gap with that may be too wide.", "Without a U, the gap in r²SCAN of a compound with moments on an open d shell can be several times too narrow."]}, "run_times": {"relaxation_and_ground_state": ["The learned potential PET-OMat, first guess at the structure, which DFT may not use (18 atoms): 7 s on 4 vCPUs (AMD EPYC).", "Our DFT code, r²SCAN single point, 11 runs (18 atoms): from 11 s (48 k-points, spin-polarised) to 30 s (75 k-points, spin-polarised, light settings) on 4 vCPUs (Intel Xeon), summing to 4.2 min.", "Our DFT code, r²SCAN single point, 11 runs (spin-polarised): from 17 s (36 atoms, 72 k-points, light settings) to 61 s (36 atoms, 300 k-points) on 16 vCPUs (Intel Xeon), summing to 6.2 min.", "Our DFT code, r²SCAN relaxation, 5 runs: from 13 s (18 atoms, 196 k-points, 2 steps) to 79 s (36 atoms, 54 k-points, spin-polarised, 8 steps) on 16 vCPUs (Intel Xeon), summing to 3.1 min.", "Our DFT code, r²SCAN single point with band energies, 3 runs (36 atoms, spin-polarised): from 21 s (45 k-points, bands at 14 k-points) to 67 s (90 k-points, bands at 121 k-points) on 16 vCPUs (Intel Xeon), summing to 2.2 min.", "Our DFT code, r²SCAN+SOC single point with band energies (36 atoms, 45 k-points, bands at 14 k-points): 55 s on 16 vCPUs (AMD EPYC).", "Together these used 3.6 vCPU-hours."]}}